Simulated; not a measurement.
{"formula": "Si2ON2", "space_group": "Cmc2_1", "property": "relaxed structure and ground state", "method": {"name": "r²SCAN+D3", "program": "dft", "in_general": "The crystal is relaxed with density functional theory in a plane-wave PAW code, using r²SCAN+D3, with spin. That is r²SCAN, a meta-GGA functional, with the D3(BJ) correction for dispersion forces. DFT starts from a learned potential's guess (PET-MAD or PET-OMat) where that lies near the starting structure, and from the starting structure too where the guess goes far. A few collinear magnetic orders are tried wherever a moment survives, and the relaxation keeps the starting symmetry unless such an order lowers it. All this is at 0 K, for perfectly ordered crystals, without zero-point energy, spin–orbit coupling or a Hubbard U. D3 adds an attraction between pairs of atoms, whose strength goes by their elements and their numbers of neighbours. It is used with Becke–Johnson damping and without its three-body term. D4 has one, but its pair terms differ too, since they depend on charges and have other fitted numbers. In the binding between layers, chains or molecules, that difference outweighed the triples in about half of 38 crystals that we compared. For some elements the pairs' strength can change abruptly with the number of neighbours, which put steps of up to 75 meV per atom in the energies of their measured crystals as we scaled the cells. Such steps turned up with Cr, Mn, Fe, Co, Ni, Ge, Mo, Tc, Ru, Pd, In, Sn, W, Re, Tl and Pb, though seldom with some of them."}, "values": {"volume_Å3_per_atom": 11.74, "density_g_per_cm3": 2.83, "formation_energy_eV_per_atom": -1.867, "band_gap_eV": 5.71, "least_direct_gap_eV": 5.71, "magnetic_order": "none"}, "structure": {"cell": {"a": 8.86, "b": 5.476, "c": 4.841}, "sites": [["Si", "8b", 0.1762, 0.1518, 0], ["O", "4a", 0, 0.2166, 0.0545], ["N", "8b", 0.2163, 0.1248, 0.6542]], "relaxed_in": "r²SCAN+D3", "starting_structure": "a measured one from the Crystallography Open Database", "before_relaxation": {"space_group": "Cmc2_1", "cell": {"a": 8.872, "b": 5.492, "c": 4.849}, "sites": [["Si", "8b", 0.1768, 0.1511, 0], ["O", "4a", 0, 0.2127, 0.0515], ["N", "8b", 0.219, 0.1229, 0.6548]]}}, "measured": ["Measured at an unlisted temperature: a = 8.872 Å, b = 5.492 Å and c = 4.849 Å (Sjöberg et al., Acta Crystallographica C, 1991; COD 2000185). The relaxed volume is 0.6% smaller. In the measured cell, the relaxed fractional coordinates put every atom within 0.03 Å of its measured place."], "notes_on_the_results": {"notes": ["Relaxed Si₂ON₂: space group Cmc2_1, 10 atoms in the primitive cell, 11.74 Å³ per atom, 2.83 g/cm³", "Neighbours: Si has 1 O at 1.62 Å and 3 N (2 at 1.72 and 1 at 1.73 Å) [SiON₃ tetrahedron]. O has 2 Si at 1.62 Å (148° apart). N has 3 Si (2 at 1.72 and 1 at 1.73 Å). The shortest Si–Si distance is 2.94 Å.", "Formation energy: −1.867 eV per atom, from Si (space group Fd-3m), O₂ molecules and N₂ molecules.", "Magnetism: no moments survive from a start with parallel spins.", "Band gap (r²SCAN+D3): 5.71 eV, direct, at Γ."]}, "run_times": {"this_calculation": ["r²SCAN+D3 single point, 2 runs (10 atoms): 6 s (72 k-points, spin-polarised) and 7 s (360 k-points) on 4 vCPUs (AMD EPYC).", "r²SCAN+D3 relaxation (10 atoms, 72 k-points, 7 steps): 10 s on 4 vCPUs (AMD EPYC).", "r²SCAN+D3 single point with band energies, 2 runs (10 atoms, 96 k-points): 5 s (bands at 4 k-points) and 11 s (bands at 100 k-points) on 4 vCPUs (AMD EPYC).", "s-dftd3, D3 dispersion energies at several volumes (10 atoms): 1 s on 4 vCPUs (AMD EPYC).", "Together these used 2.7 vCPU-minutes."]}}